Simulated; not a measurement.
{"formula": "Sr5Pd4", "space_group": "C2/m", "property": "electric field gradients and quadrupole couplings", "method": {"name": "r²SCAN", "program": "our DFT code", "known_error": "In our tests on 74 crystals, none a known magnet or with a U, 83 quadrupole couplings lay typically 10% from the measured ones, but small ones can be far off, and in four salts with nearly degenerate d orbitals Fe's Mössbauer splittings were mostly 1.6 to 3 times too large."}, "notes": ["The gradients are for atoms at rest. Vzz is the tensor's principal value of largest size. A coupling is the size of eQVzz/h, for the isotope's tabulated quadrupole moment Q (Stone, IAEA, INDC(NDS)-0833, 2021). A site's number counts its element's sites in the structure's order.", "The gradients are those of the magnetic state, whose order, uneven filling of the orbitals or slight distortion can give a site a gradient or an asymmetry that the structure's symmetry forbids. Where it makes a site's atoms differ, the largest is given. An NQR line leaves out the hyperfine field of that order, which would split it."], "caution": "Some of these results are doubtful; see the notes after them.", "values": {"sites": {"Sr1": {"Vzz_1e21_V_per_m2": 8.66, "asymmetry": 0.06, "isotope": "87Sr", "quadrupole_coupling_size_MHz": 63.9, "highest_NQR_line_MHz": 10.6}, "Sr2": {"Vzz_1e21_V_per_m2": -1.64, "asymmetry": 0.39, "isotope": "87Sr", "quadrupole_coupling_size_MHz": 12.1, "highest_NQR_line_MHz": 2.0}, "Sr3": {"Vzz_1e21_V_per_m2": 3.29, "asymmetry": 0.27, "isotope": "87Sr", "quadrupole_coupling_size_MHz": 24.3, "highest_NQR_line_MHz": 4.02}, "Pd1": {"Vzz_1e21_V_per_m2": 7.17, "asymmetry": 0.29, "Vzz_axis": "along b", "isotope": "105Pd", "quadrupole_coupling_size_MHz": 114, "highest_NQR_line_MHz": 33.8}, "Pd2": {"Vzz_1e21_V_per_m2": -5.65, "asymmetry": 0.57, "Vzz_axis": "towards a neighbouring Pd", "isotope": "105Pd", "quadrupole_coupling_size_MHz": 90.1, "highest_NQR_line_MHz": 25.6}}}, "structure": {"cell": {"a": 11.49, "b": 4.205, "c": 11.646, "beta": 105.48}, "sites": [["Sr", "2a", 0, 0, 0], ["Sr", "4i", 0.1121, 0, 0.401], ["Sr", "4i", 0.2152, 0, 0.7941], ["Pd", "4i", 0.4013, 0, 0.3975], ["Pd", "4i", 0.4953, 0, 0.199]], "relaxed_in": "r²SCAN", "starting_structure": "a calculated one from the Alexandria database"}, "ground_state": {"method": "r²SCAN", "program": "our DFT code", "energy_above_hull_meV_per_atom": 22, "magnetic_order": "ferromagnetic", "kind_of_order_is_decided_in_this_method": false}, "notes_on_the_results": {"notes": ["By Löwdin's projections, Pd1's d orbitals hold 9.48 electrons, and dxy + dx²−y² − (dxz + dyz)/2 − dz² is −0.01, with z along the axis of Vzz; Pd2's d orbitals hold 9.49 electrons, and dxy + dx²−y² − (dxz + dyz)/2 − dz² is +0.02, with z along the axis of Vzz. These counts move charge from anions to cations, so they compare only between sites with like neighbours, and to about 0.03 electron. A positive imbalance makes Vzz more positive, but uneven p orbitals, which aren't counted, often outweigh it.", "The gradient at Pd1 and Pd2 is what is left of large parts that cancel. In our repeats of gradients over 0.3 × 10²¹ V/m² that passed our other checks, our DFT code's and VASP's sizes differed by over a quarter at 3 of 36 sites of Pd and 12 of 55 of Pt.", "At Sr1, Sr2 and Sr3, a coarser mesh of k-points may change the gradient by up to a quarter, or by 0.04 × 10²¹ V/m² where it is small.", "The remaining notes are on the crystal's structure and ground state.", "Another structure of this formula, one built by analogy with a form of Sr₅Pt₄, in space group Pnma, lies 17 meV per atom below the crystal.", "The magnetic order is undecided, since no order with opposed spins was tried. DFT often gives a metal weak moments that the real one lacks, so this one's may not be real."]}, "run_times": {"this_property": ["Our DFT code, r²SCAN single point with electric field gradients, 2 runs (9 atoms, spin-polarised): 68 s (1,440 k-points) and 1.9 min (768 k-points) on 16 vCPUs.", "Our DFT code, r²SCAN single point (9 atoms, 384 k-points, spin-polarised): 60 s on 16 vCPUs (Intel Xeon).", "Together these used 65 vCPU-minutes."]}}